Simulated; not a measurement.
{"formula": "K4W2OCl10", "space_group": "I4/mmm", "property": "refractive index and optical absorption", "method": {"name": "r²SCAN+U+rVV10 by independent particles, moved to HSE06's gap, without excitons, local fields, phonons or spin–orbit coupling", "program": "dft", "known_error": "We have no test on magnets, and in our tests on 54 other crystals with direct gaps over 1.2 eV, it missed the refractive index measured below the gap by 3% on average."}, "notes": ["In a magnet one shift for all transitions is crude, and those within an ion's own shell, which colour many such crystals, are missing. If p, d or f levels of W form a band edge, spin–orbit coupling mixes them, which can shrink the spread between polarisations.", "Spin–orbit coupling, which is left out, may change the gap and this spectrum.", "The onsets share the error of HSE06's gap. In our one test on a magnet of a 4d or 5d metal HSE06's gap was about 2 eV wider than the measured one, and in 44 magnetic insulators of 3d metals it missed by 0.7 eV on average.", "The remaining notes are on the crystal's structure and ground state.", "The magnetic orders were compared without spin–orbit coupling, which is strong on W, and can change which is lowest.", "r²SCAN+U+rVV10 can choose the wrong magnetic order, or give one to a crystal that really has none."], "caution": "Some of these results are doubtful; see the notes after them.", "structure": {"cell": {"a": 7.071, "c": 17.477}, "sites": [["K", "4c", 0, 0.5, 0], ["K", "4d", 0, 0.5, 0.25], ["W", "4e", 0, 0, 0.1072], ["O", "2a", 0, 0, 0], ["Cl", "4e", 0, 0, 0.2453], ["Cl", "16m", 0.2429, 0.2429, 0.1127]], "relaxed_in": "r²SCAN+U+rVV10 (U = 3 eV on W)", "starting_structure": "a measured one from the Crystallography Open Database"}, "values": {"refractive_index_at_long_wavelengths": 2.0, "electronic_permittivity": 4.09, "refractive_index_at_589_nm": 1.61, "refractive_index_at_589_nm_by_polarisation": {"across c": 1.8, "along c": 1.22}, "birefringence_at_long_wavelengths": 0.624, "birefringence_at_589_nm": 0.605, "abbe_number": null, "onset_of_direct_absorption_at_1_per_μm_eV": 1.81, "onset_above_band_gap_eV": 0.0, "onset_of_direct_absorption_at_10_per_μm_eV": 2.0, "direct_absorption_at_589_nm_per_μm": 44, "efficiency_of_an_ideal_solar_cell_0.5_μm_thick_by_direct_absorption_percent": 16.4}, "ground_state": {"method": "r²SCAN+U+rVV10", "program": "dft", "energy_above_hull_meV_per_atom": 0, "magnetic_order": "antiferromagnetic"}, "notes_on_the_results": {"notes": ["Every transition is moved up by 0.45 eV, which makes the least direct gap 1.81 eV, as in HSE06. That is also its band gap.", "The transition across r²SCAN+U+rVV10's least direct gap is allowed: its Kane energy 2|p|²/m is 1.04 eV, as a mean over polarisations (0.00 across c and 3.1 along c).", "Some polarisation reaches 1 per μm at 1.81 eV, and each has done so by 3.49 eV. But they don't all reach it at once until 4.01 eV. By axis, it is first reached at 2.04 eV across c and 1.81 eV along c.", "Up to 9 eV, the mean ε₂, smoothed, has peaks of 8.9 at 2.0 eV, 1.3 at 3.6 eV, 0.65 at 4.5 eV and 2.9 at 7.6 eV.", "Light of 589 nm lies above the direct gap, so the index there is the real part of a complex one, which we haven't tested and which can change fast with the wavelength. The mean index doesn't rise from 656 nm to 486, where it is 2.67 and 1.23, so it has no Abbe number.", "The mean indices, the absorption, its onsets and the efficiency are from n and k averaged over the three principal polarisations, whose permittivities are the eigenvalues of the complex tensor. The electronic permittivity is the mean of those eigenvalues in the static limit, and so needn't be the mean index squared. At 589 nm the three polarisations have indices of 1.22, 1.77 and 1.83, and coefficients 4πk/λ of 132, 1.1 and under 0.01 per μm. The calculated state has less symmetry than the space group, so the principal polarisations aren't those that the space group singles out, and this spectrum is that of one domain. A figure across c is from ε averaged over that plane. The onsets that are given for single polarisations are for linear ones, which needn't be these. Where the polarisations differ much, a real film or powder can be far from their mean, depending on its grains' size and orientation. For the first polarisation, ε₁ is negative, and a flat face would reflect 89% of the light, so the coefficient says how fast light dies away inside the crystal, and not how much of a beam is absorbed. Strong transitions at lower photon energies push at least one polarisation's ε₁ near or below zero there. Local fields and those transitions' lifetimes would move and weaken that resonance, so the values at this wavelength are only rough.", "Sunlight (AM1.5G) offers 19.5 mA/cm² above the band gap of 1.81 eV, of which a film 500 nm thick on a mirror, with no reflection at its front, absorbs 11.9. With only the radiative loss of a perfect absorber with that gap, a film's efficiency would be 16.4%.", "At photon energies where a polarisation has a negative ε₁ and an ε₂ under 0.05, it reflects light and hardly absorbs it, so its k counts as zero in the absorption, the onsets and the efficiency. That holds for a uniform film, and for these smeared lines, which have no far tails. Lines with tails could absorb much of that light, and so could a film of very fine grains, unless all three ε₁ are negative. Counting that k would raise the efficiency from 16.4 to 21.9%.", "The order of its spins splits polarisations that the given structure makes alike, so the spread of the onsets is unsure, and the birefringence may owe something to that order.", "The remaining notes are on the crystal's structure and ground state.", "The ground state's band edges weren't searched for again with spin–orbit coupling, so its gap with that may be too wide.", "The gap in r²SCAN+U+rVV10 may be too narrow, but a U on Mo or W can also open a gap in a crystal that is really a metal."]}, "run_times": {"this_property": ["HSE06 single point with band energies (34 atoms, 8 k-points, bands at 3 k-points, spin-polarised): 40 s on 32 vCPUs (AMD EPYC).", "PBEsol+U single point, 2 runs (34 atoms, 4 k-points, spin-polarised): 10 to 13 s each on 4 vCPUs (AMD EPYC).", "PBEsol+U search for the lowest filling of the orbitals (34 atoms, 4 k-points, spin-polarised, light settings): 5.6 min on 4 vCPUs (AMD EPYC).", "HSE06 single point (34 atoms, 8 k-points, spin-polarised): 3.4 min on 32 vCPUs (AMD EPYC).", "r²SCAN+U+rVV10 single point with independent-particle optics, 2 runs (34 atoms, 64 k-points, spin-polarised): 63 s (1 k-point for the optics, 71 empty bands) and 52 min (178 empty bands) on 16 vCPUs (AMD EPYC).", "Together these used 17 vCPU-hours."]}}